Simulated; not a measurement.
{"formula": "Li2BaMnV2O8", "space_group": "P-3", "property": "magnetic ordering temperature, exchange couplings and magnons", "method": {"name": "r²SCAN+U (U = 1.7 eV on Mn and 1 eV on V) fit to collinear orders' energies, with a classical Monte Carlo", "program": "The DFT code and UppASD 6.0.2", "known_error": "On oxides and fluorides with a U it was mostly too low, and came within a quarter of the measured ordering temperature for 7 of 9 in our first test but only 1 of 11 in a second, where it gave 0.1 to 2 times the measured one, and it was far too high for a ferromagnetic iodide."}, "notes": ["These values belong to the calculated collinear order, which may well not be the real one, and another order would have others.", "The couplings are from the energies of collinear orders, with the relaxed crystal held. 6 runs were made, in cells of up to 28 atoms. The k-meshes have 32 to 36 points.", "They are fitted to E = −Σ J e·e over pairs of unit vectors, so a positive J favours parallel spins. There are 3 couplings, out to 9.0 Å, which take in those of longer bonds. They have as many terms as there are energies, so nothing tests the fit.", "The model leaves out anisotropy, which can hold a collinear order against a small gain.", "The Curie–Weiss temperature is much rougher than an ordering temperature, and can have the wrong sign where couplings compete.", "A coupling's neighbours are the number of such pairs that an atom of its first site has, on average.", "With the same couplings, quantum spins S would have mean-field and Curie–Weiss temperatures (S + 1)/S times as large as these classical ones.", "With a U the couplings and magnons may still be too strong. Classical spins order too low, which can hide that in the temperature.", "The remaining notes are on the crystal's structure and ground state.", "In our tests on oxides of divalent Mn or Ni, the gap in r²SCAN with a U was mostly too narrow, by up to 1.8 eV.", "r²SCAN+U can choose the wrong magnetic order, or give one to a crystal that really has none."], "caution": "Some of these results are doubtful; see the notes after them.", "values": {"neel_temperature_K": null, "mean_field_temperature_K": null, "curie_weiss_temperature_K": -2.5, "model_keeps_the_order": false, "magnon_bandwidth_meV": null, "mean_spins_with_what_they_induce_μB": {"Mn": 5.0}, "chief_couplings": [{"pair": "Mn–Mn", "distance_Å": 5.26, "neighbours": 6, "spins": "67% opposed", "J_meV": -0.11}, {"pair": "Mn–Mn", "distance_Å": 7.28, "neighbours": 2, "spins": "opposed", "J_meV": 0.0}, {"pair": "Mn–Mn", "distance_Å": 8.98, "neighbours": 6, "spins": "33% opposed", "J_meV": 0.0}]}, "structure": {"cell": {"a": 5.264, "c": 7.277}, "sites": [["Li", "2d", "1/3", "2/3", 0.261], ["Ba", "1a", 0, 0, 0], ["Mn", "1b", 0, 0, 0.5], ["V", "2d", "1/3", "2/3", 0.7528], ["O", "2d", "1/3", "2/3", 0.9855], ["O", "6g", 0.0353, 0.3397, 0.6847]], "relaxed_in": "r²SCAN+U (U = 1.7 eV on Mn and 1 eV on V)", "starting_structure": "a measured one from the Crystallography Open Database"}, "ground_state": {"method": "r²SCAN+U", "program": "dft", "energy_above_hull_meV_per_atom": 0, "magnetic_order": "antiferromagnetic", "kind_of_order_is_decided_in_this_method": false}, "notes_on_the_results": {"notes": ["All of one atom's couplings add up to: Mn +0.21 meV. In such a sum each counts as positive where it favours this order. In the model, parallel spins lie 0.43 meV per spin above this order, with the structure held.", "Cooled in UppASD, the model ends in a spiral or canted state, 0.06 meV per spin below this order. That gain is 37.2% of the cooled state's energy. In that state the Mn–Mn pairs at 5.26 Å that are parallel in this order have a mean cosine of −0.50, and the Mn–Mn pairs at 5.26 Å that are opposed in this order have a mean cosine of −0.50.", "In a classical Monte Carlo (UppASD) the cooled state orders at 0.51 K, against 1.3 K in mean field. Since that state isn't the collinear order that was calculated, neither of its temperatures is given as a value. In one direction its order has next to no stiffness, since its layers or chains are hardly coupled or since couplings cancel, and a lone layer or chain of such spins never quite orders. So the Monte Carlo's figure is only an estimate: the temperature at which the order spreads across the finite sample that was simulated, or across one of its layers. Whether and where the real crystal orders would depend on its anisotropy and on quantum fluctuations, which are left out.", "The remaining notes are on the crystal's structure and ground state.", "The magnetic order is undecided, since the lowest states are too close to rank with confidence.", "The gap depends on the order: in r²SCAN+U and on the same k-points, another state, with a net moment of 5.0 μB per formula unit, has a gap that is 0.14 eV narrower."]}, "run_times": {"this_property": ["r²SCAN+U single point, 6 runs (28 atoms, spin-polarised): from 8 s (36 k-points) to 16 s (32 k-points) on 16 vCPUs (AMD EPYC), summing to 74 s.", "UppASD, classical Heisenberg Monte Carlo temperature scan with the model's ground state (2 spins and 14 couplings per cell, supercells of some thousands of spins): 31 s on 16 vCPUs (Intel Xeon).", "Together these used 28 vCPU-minutes."]}}